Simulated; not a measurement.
{"formula": "InAs", "space_group": "F-43m", "property": "point defect", "of": {"defect": "Re on In's site"}, "method": {"name": "DD-RSH-CAM supercell at one k-point, with the atoms relaxed from where r²SCAN+rVV10 left them after a search in PBEsol, and corrected for its size, with r²SCAN+rVV10's changes of energy in a larger supercell of 128 atoms", "program": "VASP 6.6.1, with our DFT code for the band gap and the permittivities, and pydefect 0.10.1 for the correction", "known_error": "Only four levels of V to Ni in semiconductors were checked, which were 0.5 eV from measured ones on average and up to 1.2; those tests had no larger supercell, no relaxation in the hybrid and no 4d or 5d guest. This method failed a later check on impurities of many sorts, though it would have passed without the cases in Ge. It missed 6 of 24 measured levels, and we allowed at most a fifth. With each missed one put at a band edge, it was off by 19% of the gap on average, and a guess of mid-gap by 28%. That leaves out 82 more, which it hadn't settled or hadn't been run for. Of the 17 in hosts other than Ge it missed 3, and was off by 14%, against that guess's 25%."}, "notes": ["Those differ slightly, which adds to the error of any difference between the runs, and can by itself fail a check.", "Charges from +4 to −4 were calculated, in a supercell of 54 atoms whose images lie 12.9 Å apart. There, at one mean-value k-point, away from Γ, VASP relaxed 31 defect structures with PBEsol, and then, with r²SCAN+rVV10, the best at each charge that the defect held. A relaxation stops, often at its first step in the second functional, once it is predicted to gain under 4 meV more in the first or 8 meV in the second, and that gain is counted. One that runs out of steps may have up to 50 meV left. The size correction (after Kumagai and Oba) uses a static permittivity of 14.9, from our DFT code's perturbation theory with r²SCAN. That functional gives this crystal a direct gap of only 0.15 eV, so the permittivity is a rough one, from a coarse k-mesh that avoids the points of high symmetry.", "Spin–orbit coupling is left out, though it is strong in the 5d shell of Re, so any level or spin that involves that shell is less sure."], "caution": "Some of these results are doubtful; see the notes after them.", "values": {"stable_charges": null, "transition_levels": null}, "structure": {"cell": {"a": 6.082}, "sites": [["In", "4a", 0, 0, 0], ["As", "4c", 0.25, 0.25, 0.25]], "relaxed_in": "r²SCAN+rVV10", "starting_structure": "a measured one from the Crystallography Open Database"}, "ground_state": {"method": "r²SCAN+rVV10", "program": "our DFT code", "energy_above_hull_meV_per_atom": 0, "magnetic_order": "none"}, "notes_on_the_results": {"notes": ["VASP then relaxed the perfect cell and nine of the defect's structures in DD-RSH-CAM, on the same lattice but without dispersion forces. The perfect cell's atoms hardly moved. The valence-band top is the perfect cell's highest level, moved by r²SCAN's step from its k-point to the true top, and the gap of 0.5 eV is DD-RSH-CAM's by our DFT code. DD-RSH-CAM's share of exact exchange falls from 100% at short range to 7% at long range, which is the inverse of the crystal's electronic permittivity, and is half way between at 0.4 Å.", "With r²SCAN+rVV10, VASP also relaxed the states that are stable or nearly so in a larger supercell, of 128 atoms whose images lie 17.2 Å apart, and corrected them likewise. That changed their energies by −0.09 eV at +2, −0.04 eV at +1 and −0.03 eV at 0. DD-RSH-CAM wasn't run in that cell, and its energies at those charges are given the same changes.", "Its levels in DD-RSH-CAM aren't settled, since not every run finished soundly.", "Counting from the valence-band top, the study from r²SCAN+rVV10's energies, in HSE06's gap of 0.4 eV, has (+2/+1) at 0.12 eV; (+1/0) at 0.38 eV. That puts (+2/+1) 0.30 eV and (+1/0) 0.04 eV below HSE06's conduction-band bottom.", "These further numbers aren't settled. A state at a charge of +3 isn't counted, since some of the charge is in a band. If it is counted, then by DD-RSH-CAM's own states, at +4 and +3, the charge is +3 throughout the gap. The energy of so spread a hole depends on the cell. At its one k-point, the perfect crystal's highest filled level lies 0.09 eV below the valence-band top, and the hole gains up to 0.12 eV by exchange with itself.", "This defect has settled charges or levels only in r²SCAN+rVV10, so no other functional confirms them.", "Across a series of dopants on In's site in this crystal, r²SCAN+rVV10 and HSE06 only partly agree on the trend of the levels that both give as values. Among 14 dopants, 27 pairs of those levels have the same charges and lie at least 5% of the gap apart in some functional, and both put 20 of these pairs in the same order. That leaves out any level that one of them doesn't settle, on which they may agree less. On whether a dopant can turn positive, negative, both or neither anywhere in the gap, they agree for 20 of the 21 whose stable charges both give. DD-RSH-CAM has too few of those levels to be compared.", "The remaining notes are on the crystal's structure and ground state.", "In r²SCAN+rVV10, a gap as narrow as this crystal's is often half the real one, or less."]}, "run_times": {"this_property": ["Our DFT code, r²SCAN DFPT permittivity and Born charges with their ground state (2 atoms, 9×9×9 k-mesh, 14×14×14 k-mesh for the density and further k-points of its own for the field's response): 18 s on 4 vCPUs (Intel Xeon).", "Our DFT code, RPA@r²SCAN dielectric matrix at one q-point with its ground state (2 atoms, 2×2×2 k-mesh, 505 empty bands, 150 eV screening cutoff): 3 s on 4 vCPUs (Intel Xeon).", "Our DFT code, DD-RSH-CAM single point (2 atoms, 7×7×7 k-mesh): 9 s on 16 vCPUs (Intel Xeon).", "Our DFT code, DD-RSH-CAM's screened stand-in single point with band energies, 2 runs (2 atoms, 7×7×7 k-mesh): 13 s (bands at 1 k-point) and 17 s (bands at 2 k-points) on 16 vCPUs (Intel Xeon).", "Our DFT code, r²SCAN single point, 2 runs (2 atoms): 2 s (6×6×6 k-mesh) and 6 s (9×9×9 k-mesh) on 4 vCPUs (AMD EPYC 9R45).", "Our DFT code, r²SCAN single point with band energies, 4 runs (2 atoms, 7×7×7 k-mesh): from 3 s (bands at 2 k-points) to 5 s (bands at 4 k-points) on 4 vCPUs, summing to 16 s.", "Our DFT code, HSE06 single point with band energies, 2 runs (2 atoms, 7×7×7 k-mesh): 5 s (bands at 1 k-point) and 17 s (bands at 2 k-points) on 16 vCPUs (AMD EPYC).", "Our DFT code, r²SCAN DFPT permittivity and Born charges with their ground state (2 atoms, 5×5×5 k-mesh): 16 s on 4 vCPUs (Intel Xeon Platinum 8488C).", "Our DFT code, r²SCAN DFPT Γ-point phonons with their ground state (2 atoms, 5×5×5 k-mesh): 31 s on 4 vCPUs (Intel Xeon Platinum 8259CL).", "pydefect, finite-size charge corrections, 40 runs: 2 to 4 s each on 4 vCPUs, summing to 2.2 min.", "Its runs, timed or not, include those on the perfect crystal, and the semilocal search for the defect's structures."]}}